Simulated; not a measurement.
{"formula": "BaGa2O4", "space_group": "Cc", "property": "refractive index and optical absorption", "method": {"name": "r²SCAN by independent particles, moved to HSE06's gap, without excitons, local fields, phonons or spin–orbit coupling", "program": "dft", "known_error": "In our tests on 54 crystals with direct gaps over 1.2 eV, it missed the refractive index measured below the gap by 3% on average, while Abbe numbers were about a quarter too high, and absorption near the edge was often only half the measured."}, "notes": ["The remaining notes are on the crystal's structure and ground state.", "The gap in r²SCAN is typically 20 to 30% too narrow, by our tests."], "values": {"refractive_index_at_long_wavelengths": 1.74, "electronic_permittivity": 3.03, "refractive_index_at_589_nm": 1.77, "refractive_index_at_589_nm_by_polarisation": {"along b": 1.75, "at 8° from a": 1.76, "nearly perpendicular to the ab plane": 1.79}, "birefringence_at_long_wavelengths": 0.036, "birefringence_at_589_nm": 0.038, "abbe_number": 41, "onset_of_direct_absorption_at_1_per_μm_eV": 4.76, "onset_above_band_gap_eV": 0.07, "onset_of_direct_absorption_at_10_per_μm_eV": 5.56, "direct_absorption_at_589_nm_per_μm": 0, "efficiency_of_an_ideal_solar_cell_0.5_μm_thick_by_direct_absorption_percent": 0.0}, "structure": {"cell": {"a": 7.554, "b": 13.227, "c": 5.887, "beta": 129.23}, "sites": [["Ba", "4a", 0, 0.1265, 0], ["Ga", "4a", 0.113, 0.4338, 0.7511], ["Ga", "4a", 0.3216, 0.2206, 0.8103], ["O", "4a", 0.1031, 0.2457, 0.4134], ["O", "4a", 0.2318, 0.4835, 0.5756], ["O", "4a", 0.2293, 0.3115, 0.9551], ["O", "4a", 0.3121, 0.0928, 0.9348]], "relaxed_in": "r²SCAN", "starting_structure": "a calculated one from the Alexandria database"}, "ground_state": {"method": "r²SCAN", "program": "dft", "energy_above_hull_meV_per_atom": 58, "magnetic_order": "none"}, "notes_on_the_results": {"notes": ["Every transition is moved up by 1.11 eV, which makes the least direct gap 4.70 eV, as in HSE06. That is also its band gap, to within 0.02 eV.", "The transition across r²SCAN's least direct gap, at Γ, is allowed: its Kane energy 2|p|²/m is 1.17 eV, as a mean over polarisations. Another strong transition lies only 0.06 eV higher, and isn't counted.", "Some polarisation reaches 1 per μm at 4.71 eV, and at 4.91 eV all of them do, a spread of 0.19 eV. The first polarisation lies nearly perpendicular to the ab plane and the last at 5° from a, 89° apart.", "Up to 12 eV, the mean ε₂, smoothed by 0.1 eV, has a peak of 3.0 at 10.6 eV.", "The onsets share the error of HSE06's gap. In our tests on crystals other than halides to which it gave 4 to 6 eV, HSE06 missed 14 measured band gaps by 0.4 eV on average, nearly always too narrow, and 28 edges of absorption by as much, either way.", "The remaining notes are on the crystal's structure and ground state.", "The crystal lies 58 meV per atom above another structure of this formula, one built by analogy with a form of BaFe₂O₄, in space group Cmc2_1."]}, "run_times": {"this_property": ["HSE06 single point with band energies (14 atoms, 24 k-points, bands at 3 k-points): 24 s on 16 vCPUs (AMD EPYC).", "r²SCAN single point with independent-particle optics, 2 runs (14 atoms, 75 k-points): 42 s (1 k-point for the optics, 37 empty bands) and 9.8 min (57 empty bands, k·p interpolation between the k-points) on 4 vCPUs (AMD EPYC).", "Together these used 48 vCPU-minutes."]}}